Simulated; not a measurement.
{"formula": "BaCaPdSi3", "space_group": "Fmmm", "property": "relaxed structure and formation energy", "method": {"name": "r²SCAN", "program": "dft", "known_error": "On alloys and other crystals with few anions or none in our tests, it missed measured formation enthalpies by 0.05 eV per atom and volumes by 1.5% on average. Its competing phases and elements may have used any of our builds. Put on one zero, their energies agreed within 0.13 meV per atom in nine of ten, but about one magnetic run in fifty ended in another state."}, "notes": ["A learned potential took the relaxation's first steps, and DFT finished it. No distortion of lower symmetry was looked for, except any that an order of spins or orbitals brings, so the crystal may be unstable against one.", "The hull is built from a list of measured and predicted phases of these elements, in the same method. Most of those were relaxed by a learned potential and then loosely by DFT, which in a few left the potential's cell as it was.", "In our tests the cohesive energies of 22 transition metals missed by 0.4 eV per atom on average, and a compound carries its elements' errors in proportion.", "The states at the Fermi level are averaged over about 0.1 eV.", "A label such as Si1 counts that element's sites, in the structure's order.", "Our list of phases has no other structure of this formula, so none was compared."], "structure": {"cell": {"a": 8.321, "b": 9.244, "c": 14.578}, "sites": [["Ba", "8f", 0.25, 0.25, 0.25], ["Ca", "8h", 0, 0.2468, 0], ["Pd", "8i", 0, 0, 0.1633], ["Si", "8i", 0, 0, 0.339], ["Si", "16n", 0.2488, 0, 0.4208]], "relaxed_in": "r²SCAN", "before_relaxation": {"source": "a calculated one from the Open Quantum Materials Database", "space_group": "Fmmm", "cell": {"a": 8.349, "b": 9.263, "c": 14.595}, "sites": [["Ba", "8f", 0.25, 0.25, 0.25], ["Ca", "8h", 0, 0.2477, 0], ["Pd", "8i", 0, 0, 0.1629], ["Si", "8i", 0, 0, 0.3383], ["Si", "16n", 0.248, 0, 0.4206]]}}, "values": {"formation_energy_eV_per_atom": -0.64, "energy_above_hull_meV_per_atom": 50, "cohesive_energy_eV_per_atom": 4.34, "band_gap_eV": 0.0, "states_at_fermi_level_per_eV_per_atom": 0.45, "unenhanced_sommerfeld_coefficient_mJ_per_K2_per_mol_of_atoms": 1.07, "density_g_per_cm3": 4.36, "volume_Å3_per_atom": 23.36, "magnetic_order": "none", "dimensions_of_bonding": 3, "is_polar": false, "nearest_neighbours_Å": {"Si–Si": 2.31, "Pd–Si": 2.42, "Ca–Pd": 3.3, "Ba–Pd": 3.36}, "neighbours": {"Ba": "4 Pd at 3.36 Å and 8 Si (4 at 3.37 and 4 at 3.40 Å)", "Ca": "2 Pd at 3.30 Å and 10 Si (4 at 3.30, 2 at 3.31 and 4 at 3.33 Å)", "Pd": "3 Si (2 at 2.42 and 1 at 2.56 Å), 2 Ca at 3.30 Å and 4 Ba at 3.36 Å", "Si1": "2 Si at 2.39 Å, 1 Pd at 2.56 Å, 2 Ca at 3.31 Å and 4 Ba at 3.37 Å", "Si2": "2 Si at 2.31 and 2.39 Å, 1 Pd at 2.42 Å, 4 Ca (2 at 3.30 and 2 at 3.33 Å) and 2 Ba at 3.40 Å"}, "lowest_mixture_of_other_formulas": [{"formula": "Ba2PdSi3", "space_group": "Fmmm", "share_of_atoms": 0.5, "formation_energy_eV_per_atom": -0.648, "structure_is_from": "OQMD"}, {"formula": "Ca2PdSi3", "space_group": "P6/mmm", "share_of_atoms": 0.5, "formation_energy_eV_per_atom": -0.733, "structure_is_by_analogy": true}], "energy_above_that_mixture_meV_per_atom": 50}, "notes_on_the_results": {"notes": ["The formation energy is relative to bcc Ba, fcc Ca, fcc Pd (ferromagnetic in r²SCAN, unlike the real metal; the moments lower that metal by about 10 meV per Pd atom) and diamond Si.", "No moments survive from a start with parallel spins."]}, "run_times": {"relaxation_and_ground_state": ["The learned potential PET-MAD, first guess at the structure, which DFT may not use (12 atoms): 12 s on 4 vCPUs (AMD EPYC).", "r²SCAN single point, 3 runs (12 atoms): from 13 s (128 k-points, light settings) to 29 s (128 k-points, spin-polarised, light settings) on 4 vCPUs (Intel Xeon), summing to 59 s.", "r²SCAN single point (12 atoms, 360 k-points): 9 s on 16 vCPUs (AMD EPYC).", "r²SCAN relaxation, 2 runs (12 atoms): 6 s (147 k-points, 5 steps) and 10 s (360 k-points, 4 steps) on 16 vCPUs (AMD EPYC).", "r²SCAN single point with band energies (12 atoms, 189 k-points, bands at 136 k-points): 8 s on 16 vCPUs (AMD EPYC).", "Together these used 14 vCPU-minutes."]}}